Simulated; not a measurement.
{"series": "O in place of N, in a stack of amorphous Al₂O₃ between TiN(001) electrodes, by its depth", "what_changes": "its depth", "about": "These values are gathered from the members' own records, and the series may have further members that aren't given here. A pair of members is compared in the methods that have both. The methods disagree on it if two put it in opposite orders, each by more than any stated margin, and it's otherwise too close to tell if one is within that margin. Signs are counted likewise. A percentage is null where the mean size is within the margin. Agreement between methods doesn't show that they're right.", "quantities": [{"quantity": "the formation energy at the electrode's Fermi level, with atoms from their elements, in eV", "methods_and_checks": ["Plane-wave PAW DFT, with waves that fade out about a cutoff of 510 eV and end at 561, a shifted 2×2×1 k-mesh and 0.2 eV of Gaussian smearing, extrapolated to none. The meta-GGA r²SCAN relaxed all the atoms, and so did the screened hybrid HSE06 for a defect that was put over 3.5 Å into the oxide. The other values, with the meta-GGA LAK's and the GGA PBEsol's, are single points on r²SCAN's structures. Each functional's last run had a search for lower electronic states, and a free spin unless a note says otherwise. A hybrid gives the oxide the widest gap of these, and is the least suited to the metal. Against 10 measured barriers for electrons, in stacks with stoichiometric interfaces, HSE06 was 1.34 eV off on average (42% of their size), mostly too low. That failed our check, as it did no better between like cases than predicting no change. Against 8 measured barriers for electrons, in stacks with oxidised interfaces, HSE06 was 0.80 eV off on average (25% of their size), mostly too low. That failed our check, as it did no better between like cases than predicting no change. A defect's shift of the barrier had the measured sign in 9 of 9 cases in HSE06, as a median over sites, though 7 of those medians were under 0.1 eV. No formation energy or size of a shift was checked. The members also differ in their sites' own bonding. The cell is neutral, so any charge on the defect comes from the electrodes, whose Fermi level sets it. Every value is for this cell's 8.6 × 10¹³ defects per cm², with no correction to a lone defect. Inside the oxide that density favours smaller charges, lowers a positive defect's levels and raises a negative one's. No value has vibrations or temperature. In r²SCAN this glass's bands lie about 0.6 eV lower in its middle than near its faces, which a charged defect feels, and which the given edges average out. "], "members": [{"member": "4.2 Å inside the electrode from interface 1, where N60 had six Ti", "HSE06": -1.51, "LAK": -1.71, "r²SCAN": -1.67, "PBEsol": -1.59}, {"member": "in the electrode's outer plane at interface 1, where N120 had five Ti and one Al", "note": "In r²SCAN the bonding also changed over 5 Å from the defect (O238–Al265 and O138–Al265), which is particular to this model, and the bands' shifts include that dipole.", "HSE06": -1.73, "LAK": -1.82, "r²SCAN": -1.81, "PBEsol": -1.72}], "agreement": {"margin": 0.05, "all methods": {"on_each_member's_sign": {"agree": 2, "disagree": 0}, "on_each_pair's_order": {"agree": 1, "disagree": 0}}, "LAK against HSE06": {"on_each_member's_sign": {"agree": 2, "disagree": 0}, "on_each_pair's_order": {"agree": 1, "disagree": 0}, "mean_difference": -0.145, "mean_absolute_difference_as_percent_of_the_mean_size": 9.0, "mean_absolute_difference_in_changes_between_members_as_percent_of_their_mean_size": 50.0}, "r²SCAN against HSE06": {"on_each_member's_sign": {"agree": 2, "disagree": 0}, "on_each_pair's_order": {"agree": 1, "disagree": 0}, "mean_difference": -0.12, "mean_absolute_difference_as_percent_of_the_mean_size": 7.4, "mean_absolute_difference_in_changes_between_members_as_percent_of_their_mean_size": 36.4}, "PBEsol against HSE06": {"on_each_member's_sign": {"agree": 2, "disagree": 0}, "on_each_pair's_order": {"agree": 1, "disagree": 0}, "mean_difference": -0.035, "mean_absolute_difference_as_percent_of_the_mean_size": 2.8, "mean_absolute_difference_in_changes_between_members_as_percent_of_their_mean_size": 40.9}}}, {"quantity": "the shift of the electron barrier at the nearer interface, in eV", "methods_and_checks": ["Plane-wave PAW DFT, with waves that fade out about a cutoff of 510 eV and end at 561, a shifted 2×2×1 k-mesh and 0.2 eV of Gaussian smearing, extrapolated to none. The meta-GGA r²SCAN relaxed all the atoms, and so did the screened hybrid HSE06 for a defect that was put over 3.5 Å into the oxide. The other values, with the meta-GGA LAK's and the GGA PBEsol's, are single points on r²SCAN's structures. Each functional's last run had a search for lower electronic states, and a free spin unless a note says otherwise. A hybrid gives the oxide the widest gap of these, and is the least suited to the metal. Against 10 measured barriers for electrons, in stacks with stoichiometric interfaces, HSE06 was 1.34 eV off on average (42% of their size), mostly too low. That failed our check, as it did no better between like cases than predicting no change. Against 8 measured barriers for electrons, in stacks with oxidised interfaces, HSE06 was 0.80 eV off on average (25% of their size), mostly too low. That failed our check, as it did no better between like cases than predicting no change. A defect's shift of the barrier had the measured sign in 9 of 9 cases in HSE06, as a median over sites, though 7 of those medians were under 0.1 eV. No formation energy or size of a shift was checked. The members also differ in their sites' own bonding. The cell is neutral, so any charge on the defect comes from the electrodes, whose Fermi level sets it. Every value is for this cell's 8.6 × 10¹³ defects per cm², with no correction to a lone defect. Inside the oxide that density favours smaller charges, lowers a positive defect's levels and raises a negative one's. No value has vibrations or temperature. In r²SCAN this glass's bands lie about 0.6 eV lower in its middle than near its faces, which a charged defect feels, and which the given edges average out. "], "members": [{"member": "4.2 Å inside the electrode from interface 1, where N60 had six Ti", "HSE06": 0.04, "LAK": 0.03, "r²SCAN": 0.03, "PBEsol": 0.03}, {"member": "in the electrode's outer plane at interface 1, where N120 had five Ti and one Al", "note": "In r²SCAN the bonding also changed over 5 Å from the defect (O238–Al265 and O138–Al265), which is particular to this model, and the bands' shifts include that dipole.", "HSE06": -0.06, "LAK": -0.05, "r²SCAN": -0.05, "PBEsol": -0.05}], "agreement": {"margin": 0.02, "all methods": {"on_each_member's_sign": {"agree": 2, "disagree": 0}, "on_each_pair's_order": {"agree": 1, "disagree": 0}}, "LAK against HSE06": {"on_each_member's_sign": {"agree": 2, "disagree": 0}, "on_each_pair's_order": {"agree": 1, "disagree": 0}, "mean_difference": 0.0, "mean_absolute_difference_as_percent_of_the_mean_size": 20.0, "mean_absolute_difference_in_changes_between_members_as_percent_of_their_mean_size": 20.0}, "r²SCAN against HSE06": {"on_each_member's_sign": {"agree": 2, "disagree": 0}, "on_each_pair's_order": {"agree": 1, "disagree": 0}, "mean_difference": 0.0, "mean_absolute_difference_as_percent_of_the_mean_size": 20.0, "mean_absolute_difference_in_changes_between_members_as_percent_of_their_mean_size": 20.0}, "PBEsol against HSE06": {"on_each_member's_sign": {"agree": 2, "disagree": 0}, "on_each_pair's_order": {"agree": 1, "disagree": 0}, "mean_difference": 0.0, "mean_absolute_difference_as_percent_of_the_mean_size": 20.0, "mean_absolute_difference_in_changes_between_members_as_percent_of_their_mean_size": 20.0}}}]}